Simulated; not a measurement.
{"formula": "Sb2Te2S", "space_group": "R-3m", "property": "band gap", "method": {"name": "HSE06, without phonons or spin–orbit coupling, but for the values that name the coupling", "program": "dft"}, "notes": ["The change that spin–orbit coupling makes to the gap is from HSE06 made self-consistent with it.", "The gap with the coupling is the one to compare with measurement.", "In our tests on 16 gaps under 4 eV, HSE06 with the coupling was 0.2 eV narrower than measured on average, and it can be 1 eV narrower in an ionic crystal."], "caution": "Some of these results are doubtful; see the notes after them.", "structure": {"cell": {"a": 4.156, "c": 30.057}, "sites": [["Sb", "6c", 0, 0, 0.3887], ["Te", "6c", 0, 0, 0.22], ["S", "3a", 0, 0, 0]], "relaxed_in": "r²SCAN+rVV10", "starting_structure": "a calculated one from the Alexandria database"}, "values": {"band_gap_eV": 0.46, "gap_type": "direct", "valence_top_at": "Γ", "conduction_bottom_at": "Γ", "least_direct_gap_eV": 0.46, "band_gap_with_spin_orbit_eV": 0.15, "least_direct_gap_with_spin_orbit_eV": 0.15}, "ground_state": {"method": "r²SCAN+rVV10", "program": "dft", "energy_above_hull_meV_per_atom": 2, "band_gap_eV": 0.28, "band_gap_with_spin_orbit_eV": 0.0, "magnetic_order": "none"}, "notes_on_the_results": {"notes": ["In so narrow a gap the coupling may have inverted the bands, which this calculation doesn't check."], "on_the_method": {"known_error": "In our tests on 27 semiconductors to which it gave under 1 eV, HSE06 missed the measured gap by 0.2 eV on average."}}, "run_times": {"this_property": ["HSE06 single point with band energies, 2 runs (5 atoms, 100 k-points): 35 s (bands at 3 k-points) and 36 s (bands at 4 k-points) on 16 vCPUs (AMD EPYC).", "HSE06+SOC single point (5 atoms, 100 k-points): 99 s on 16 vCPUs (AMD EPYC).", "HSE06+SOC single point with band energies, 3 runs (5 atoms, 100 k-points, bands at 3 k-points): 2.4 to 2.7 min each on 16 vCPUs (AMD EPYC), summing to 7.4 min.", "Together these used 2.7 vCPU-hours."]}}